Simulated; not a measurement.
{"formula": "K2Ga4O7", "space_group": "P-31m", "property": "electric field gradients and quadrupole couplings", "method": {"name": "r²SCAN", "program": "dft", "known_error": "In our tests on 74 crystals, 83 quadrupole couplings of various elements lay typically 10% from the measured ones, and within 25% four times in five, though small ones can be far off."}, "notes": ["The gradients are for atoms at rest. Vzz is the tensor's principal value of largest size. A coupling is the size of eQVzz/h, for the isotope's tabulated quadrupole moment Q (Stone, IAEA, INDC(NDS)-0833, 2021). A site's number counts its element's sites in the structure's order.", "The remaining notes are on the crystal's structure and ground state.", "The gap in r²SCAN is typically 20 to 30% too narrow, by our tests."], "caution": "Some of these results are doubtful; see the notes after them.", "structure": {"cell": {"a": 5.122, "c": 6.801}, "sites": [["K", "2c", "1/3", "2/3", 0], ["Ga", "2d", "1/3", "2/3", 0.5], ["Ga", "2e", 0, 0, 0.2709], ["O", "1a", 0, 0, 0], ["O", "6k", 0.352, 0, 0.337]], "relaxed_in": "r²SCAN", "starting_structure": "a calculated one, made by putting other elements into a structure from the Materials Project or the Crystallography Open Database and relaxing it with the learned potential PET-OMat"}, "values": {"sites": {"K": {"Vzz_1e21_V_per_m2": -3.87, "asymmetry": 0.0, "isotope": "39K", "quadrupole_coupling_size_MHz": 5.65, "highest_NQR_line_MHz": 2.82}, "Ga1": {"Vzz_1e21_V_per_m2": 0.9, "asymmetry": 0.0, "Vzz_axis": "along c", "isotope": "69Ga", "quadrupole_coupling_size_MHz": 3.71, "highest_NQR_line_MHz": 1.85}, "Ga2": {"Vzz_1e21_V_per_m2": 2.48, "asymmetry": 0.0, "Vzz_axis": "along c (towards a neighbouring O)", "isotope": "69Ga", "quadrupole_coupling_size_MHz": 10.3, "highest_NQR_line_MHz": 5.13}, "O1": {"Vzz_1e21_V_per_m2": 9.04, "asymmetry": 0.0, "isotope": "17O", "quadrupole_coupling_size_MHz": 5.59, "highest_NQR_line_MHz": 1.68}, "O2": {"Vzz_1e21_V_per_m2": 5.97, "asymmetry": 0.99, "isotope": "17O", "quadrupole_coupling_size_MHz": 3.69, "highest_NQR_line_MHz": 0.979}}}, "ground_state": {"method": "r²SCAN", "program": "dft", "energy_above_hull_meV_per_atom": 0, "magnetic_order": "none"}, "notes_on_the_results": {"notes": ["By Löwdin's projections, Ga1's p orbital along the axis of Vzz holds 0.45 electrons, and the two across it 0.42 each on average; Ga2's p orbital along the axis of Vzz holds 0.44 electrons, and the two across it 0.45 each on average. These counts move charge from anions to cations, so they compare only between sites with like neighbours, and to about 0.03 electron. In our tests an imbalance of under 0.2 electron followed the gradient poorly.", "Where the asymmetry is near 1, Vzz's sign and axis say little."]}, "run_times": {"this_property": ["r²SCAN single point with electric field gradients (13 atoms, 294 k-points): 21 s on 4 vCPUs (Intel Xeon).", "r²SCAN single point (13 atoms, 294 k-points): 22 s on 4 vCPUs (Intel Xeon).", "Together these used 2.9 vCPU-minutes."]}}